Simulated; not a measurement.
{"formula": "TaMnAl", "space_group": "R-3m", "property": "magnetic ground state among collinear orders", "method": {"name": "r²SCAN", "program": "dft", "known_error": "On metals of V to Ni other than oxides and halides in our tests, it told rightly whether a magnet has a net moment or is an antiferromagnet in 82 of 96, made strong magnets' net moments 14% too large on average, and gave moments to 13 of 22 that have no magnetic order. Its competing phases and elements may have used any of our builds. Put on one zero, their energies agreed within 0.13 meV per atom in nine of ten, but about one magnetic run in fifty ended in another state."}, "notes": ["The moments are spins alone, and a site's is that within a sphere whose radius is about 0.4 of its atom's shortest bond.", "A label such as Ta1 counts that element's sites, in the structure's order.", "The values with spin–orbit coupling rest on a further run, with no atom moved and the spins started along c. All the others leave it out.", "Plain r²SCAN's moments in the antiferromagnetic metals that we tested were about right where the measured ones are large, but 1 to 2 μB too high where those are about 2 μB or less. Plain r²SCAN also gives moments, small or large, to many metals that have no magnetic order."], "caution": "Some of these results are doubtful; see the notes after them.", "values": {"magnetic_order": "antiferromagnetic", "kind_of_order_is_decided_in_this_method": true, "net_moment_μB_per_formula_unit": 0.0, "site_moments_μB": {"Ta1": [0.09, -0.09], "Ta2": [0.14, -0.14], "Mn": [2.81, -2.81, 2.64, -2.64]}, "with_spin_orbit": {"sizes_of_spin_moments_μB": {"Mn": {"from": 2.63, "to": 2.81}}}, "without_it_on_the_same_k_points": {"sizes_of_spin_moments_μB": {"Mn": {"from": 2.64, "to": 2.81}}}, "list_of_orders": [{"order": "the ground state's order (spins opposed in 2/3 of the Mn–Mn pairs at 2.41 Å, 2/3 at 2.59 Å, 1/3 at 4.24 Å and all at 4.87 Å)", "energy_meV_per_magnetic_atom": -80}, {"order": "spins opposed in 2/3 of the Mn–Mn pairs at 2.41 Å, 2/3 at 2.59 Å, 1/3 at 4.24 Å and 2/3 at 4.87 Å", "energy_meV_per_magnetic_atom": -65}, {"order": "spins opposed in none of the Mn–Mn pairs at 2.41 Å, 2/3 at 2.59 Å, 2/3 at 4.24 Å and 2/3 at 4.87 Å", "energy_meV_per_magnetic_atom": -63}, {"order": "spins opposed in none of the Mn–Mn pairs at 2.41 Å, 2/3 at 2.59 Å, 1/3 at 4.24 Å and 1/3 at 4.87 Å", "energy_meV_per_magnetic_atom": -61}, {"order": "parallel spins", "energy_meV_per_magnetic_atom": 0}]}, "structure": {"cell": {"a": 5.007, "c": 36.911}, "sites": [["Ta", "6c", 0, 0, 0.2369], ["Ta", "6c", 0, 0, 0.3183], ["Ta", "6c", 0, 0, 0.4574], ["Mn", "18h", 0.1602, 0.8398, 0.612], ["Al", "3a", 0, 0, 0], ["Al", "6c", 0, 0, 0.1079], ["Al", "9d", 0.5, 0, 0.5]], "relaxed_in": "r²SCAN", "starting_structure": "a calculated one from the Alexandria database"}, "ground_state": {"method": "r²SCAN", "program": "dft", "energy_above_hull_meV_per_atom": 66}, "notes_on_the_results": {"notes": ["By their coarse meshes of k-points, the list's energies can be several meV off.", "The crystal lies 66 meV per atom above another structure of this formula, one from Alexandria in space group Imma.", "Spins are opposed in 2/3 of the Mn–Mn pairs at 2.41 Å and in 2/3 at 2.60 Å. The spins form alternating (101) layers, 2.1 to 2.2 Å apart.", "This is the lowest state found from 23 collinear starts. The list's distances and energies, per Mn, are from rougher runs with fewer k-points, on the structure relaxed from parallel spins. With the two compared states relaxed and with the full k-points, this state lies 106 meV per Mn below parallel spins. The list leaves out further states, from −61 up.", "By our own fit to the orders' energies, the couplings compete. So a non-collinear order, which this search leaves out, is likely to be lower.", "In its magnetic order, a distortion strains the crystal by up to 0.8% and shifts atoms by up to 0.04 Å, which is averaged out in the structure that is given."]}}